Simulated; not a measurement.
{"formula": "MgPtCl6", "space_group": "C2/m", "property": "effective masses", "method": {"name": "r²SCAN+rVV10 without spin–orbit coupling or phonons, as the bare bands' conductivity masses, averaged over each edge's carriers at 300 K", "program": "The DFT code and BoltzTraP2 26.3.1"}, "notes": ["A carrier's mass is the harmonic mean over directions.", "The distance to the next band is the least at one k-point, among the states within 0.1 eV of the edge.", "Spin–orbit coupling on its heavy atoms can change the masses markedly.", "Values are capped at 50 mₑ. A heavier mass is only rough, and the interpolation's noise can make it far too light.", "Coordinates of k are in the reciprocal axes of the conventional cell.", "The remaining notes are on the crystal's structure and ground state.", "In our tests on compounds of Rh, Ir, Pd, Pt or Au with oxygen or a halogen, the gap in r²SCAN+rVV10 was typically 30 to 50% narrower than HSE06's, which may itself be too wide."], "caution": "Some of these results are doubtful; see the notes after them.", "values": {"electron_mass_mₑ": 2.1, "electron_masses_by_direction_mₑ": {"along [101]": 1.2, "along b": 3.4, "along [10−1]": 3.6}, "electron_mass_within_layers_mₑ": 1.8, "electron_density_of_states_mass_mₑ": 4.1, "effective_density_of_conduction_states_at_300_K_per_cm3": 2.1e+20, "conduction_bottom_at": "near k = (0.34, 0, −0.32)", "distance_to_the_next_conduction_band_eV": 0.1, "hole_mass_mₑ": 1.8, "hole_masses_by_direction_mₑ": {"along [101]": 0.94, "along [10−1]": 1.6, "along b": "over 50"}, "hole_mass_within_layers_mₑ": 1.2, "hole_density_of_states_mass_mₑ": 4.5, "effective_density_of_valence_states_at_300_K_per_cm3": 2.4e+20, "valence_top_at": "zone-boundary point k = (0.5, 0.5, −0.5)", "distance_to_the_next_valence_band_eV": 0.52}, "structure": {"cell": {"a": 6.069, "b": 10.553, "c": 6.051, "beta": 109.3}, "sites": [["Mg", "2a", 0, 0, 0], ["Pt", "2d", 0, 0.5, 0.5], ["Cl", "4i", 0.2629, 0, 0.7331], ["Cl", "8j", 0.2365, 0.3456, 0.7413]], "relaxed_in": "r²SCAN+rVV10", "starting_structure": "a calculated one from the Alexandria database"}, "ground_state": {"method": "r²SCAN+rVV10", "program": "dft", "energy_above_hull_meV_per_atom": 42, "magnetic_order": "none"}, "notes_on_the_results": {"notes": ["Holes, whose edge lies at the zone-boundary point k = (0.5, 0.5, −0.5): 0.94 mₑ along [101], 1.57 along [10−1] and 330 along b, with a harmonic mean of 1.76. Within the layers the mass runs from 0.94 mₑ along [101] to 1.57 along [10−1], with a harmonic mean of 1.18. Their density-of-states mass, with all bands and valleys, is 4.48 mₑ. At the edge's own wavevector, the next band lies 0.63 eV lower. Among the states within 0.1 eV of the edge, that vertical distance falls to about 0.52 eV.", "The gap of these bands, 1.43 eV, is well under HSE06's with spin–orbit coupling, 2.55, so their edges may be other states than the real ones, or have other shapes."], "on_the_method": {"known_error": "These bands' gap is far from HSE06's, which our tests don't cover, and a light band's mass can then be off by a factor of two or more."}}, "run_times": {"this_property": ["r²SCAN+rVV10 single point with band energies, 5 runs (8 atoms, 60 k-points): from 7 s (bands at 94 k-points) to 12 s (bands at 320 k-points) on 16 vCPUs (Intel Xeon), summing to 44 s.", "r²SCAN+rVV10 single point with band energies (8 atoms, 60 k-points, bands at 2 k-points): 9 s on 4 vCPUs (Intel Xeon).", "BoltzTraP2, band interpolation and Boltzmann transport (8 atoms, 4 bands, 617 irreducible k-points): 11 s on 4 vCPUs (AMD EPYC).", "Together these used 13 vCPU-minutes."]}}